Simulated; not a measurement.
{"formula": "C8H7BrO3", "space_group": "C2/c", "property": "electric field gradients and quadrupole couplings", "method": {"name": "r²SCAN+rVV10", "program": "dft", "known_error": "In our tests on 74 crystals, 83 quadrupole couplings of various elements lay typically 10% from the measured ones, and within 25% four times in five, though small ones can be far off."}, "notes": ["The gradients are for atoms at rest. Vzz is the tensor's principal value of largest size. A coupling is the size of eQVzz/h, for the isotope's tabulated quadrupole moment Q (Stone, IAEA, INDC(NDS)-0833, 2021). A site's number counts its element's sites in the structure's order.", "Our tests had no ²H. Where water or a CH₃, NH₃ or NH₄ group turns, a measured coupling is an average, and can be far smaller.", "The remaining notes are on the crystal's structure and ground state.", "In a crystal of molecules, the gap in r²SCAN+rVV10 was typically 35 to 45% narrower than by G₀W₀ in our tests."], "caution": "Some of these results are doubtful; see the notes after them.", "values": {"sites": {"C1": {"Vzz_1e21_V_per_m2": 5.17, "asymmetry": 0.02}, "C2": {"Vzz_1e21_V_per_m2": -3.24, "asymmetry": 0.94}, "C3": {"Vzz_1e21_V_per_m2": 2.72, "asymmetry": 0.14}, "C4": {"Vzz_1e21_V_per_m2": -0.97, "asymmetry": 0.64}, "C5": {"Vzz_1e21_V_per_m2": -2.97, "asymmetry": 0.89}, "C6": {"Vzz_1e21_V_per_m2": -3.46, "asymmetry": 0.28}, "C7": {"Vzz_1e21_V_per_m2": 3.2, "asymmetry": 0.2}, "C8": {"Vzz_1e21_V_per_m2": 2.28, "asymmetry": 0.21}, "H1": {"Vzz_1e21_V_per_m2": 2.77, "asymmetry": 0.09, "isotope": "2H", "quadrupole_coupling_size_MHz": 0.192, "highest_NQR_line_MHz": 0.148}, "H2": {"Vzz_1e21_V_per_m2": 2.68, "asymmetry": 0.1, "isotope": "2H", "quadrupole_coupling_size_MHz": 0.185, "highest_NQR_line_MHz": 0.144}, "H3": {"Vzz_1e21_V_per_m2": 2.81, "asymmetry": 0.08, "isotope": "2H", "quadrupole_coupling_size_MHz": 0.194, "highest_NQR_line_MHz": 0.15}, "H4": {"Vzz_1e21_V_per_m2": 2.9, "asymmetry": 0.06, "isotope": "2H", "quadrupole_coupling_size_MHz": 0.201, "highest_NQR_line_MHz": 0.153}, "H5": {"Vzz_1e21_V_per_m2": 3.01, "asymmetry": 0.16, "isotope": "2H", "quadrupole_coupling_size_MHz": 0.208, "highest_NQR_line_MHz": 0.164}, "H6": {"Vzz_1e21_V_per_m2": 2.85, "asymmetry": 0.06, "isotope": "2H", "quadrupole_coupling_size_MHz": 0.197, "highest_NQR_line_MHz": 0.15}, "H7": {"Vzz_1e21_V_per_m2": 2.81, "asymmetry": 0.06, "isotope": "2H", "quadrupole_coupling_size_MHz": 0.194, "highest_NQR_line_MHz": 0.149}, "O1": {"Vzz_1e21_V_per_m2": 15.7, "asymmetry": 0.37, "isotope": "17O", "quadrupole_coupling_size_MHz": 9.71, "highest_NQR_line_MHz": 2.84}, "O2": {"Vzz_1e21_V_per_m2": -13.4, "asymmetry": 0.26, "isotope": "17O", "quadrupole_coupling_size_MHz": 8.29, "highest_NQR_line_MHz": 2.46}, "O3": {"Vzz_1e21_V_per_m2": 13.8, "asymmetry": 0.57, "isotope": "17O", "quadrupole_coupling_size_MHz": 8.57, "highest_NQR_line_MHz": 2.44}, "Br": {"Vzz_1e21_V_per_m2": 75.5, "asymmetry": 0.03, "Vzz_axis": "towards a neighbouring C", "isotope": "79Br", "quadrupole_coupling_size_MHz": 564, "highest_NQR_line_MHz": 282}}}, "structure": {"cell": {"a": 28.527, "b": 3.834, "c": 16.662, "beta": 119.65}, "sites": [["C", "8f", 0.0157, 0.1745, 0.3909], ["C", "8f", 0.0718, 0.4017, 0.1667], ["C", "8f", 0.1168, 0.3129, 0.822], ["C", "8f", 0.1174, 0.4154, 0.7417], ["C", "8f", 0.1608, 0.1438, 0.8913], ["C", "8f", 0.1633, 0.344, 0.733], ["C", "8f", 0.2064, 0.0764, 0.8833], ["C", "8f", 0.2076, 0.1755, 0.8047], ["H", "8f", 0.0042, 0.0543, 0.9159], ["H", "8f", 0.037, 0.3558, 0.4482], ["H", "8f", 0.0405, 0.104, 0.3608], ["H", "8f", 0.0817, 0.3699, 0.8285], ["H", "8f", 0.132, 0.4442, 0.1158], ["H", "8f", 0.2411, 0.0549, 0.4383], ["H", "8f", 0.243, 0.1252, 0.7984], ["O", "8f", 0.0312, 0.3418, 0.1827], ["O", "8f", 0.0705, 0.3102, 0.0948], ["O", "8f", 0.1662, 0.4364, 0.6582], ["Br", "8f", 0.1599, 0.0103, 0.4987]], "relaxed_in": "r²SCAN+rVV10", "starting_structure": "a measured one from the Crystallography Open Database"}, "ground_state": {"method": "r²SCAN+rVV10", "program": "dft", "energy_above_hull_meV_per_atom": 242, "magnetic_order": "none"}, "notes_on_the_results": {"notes": ["Among the atoms of Br, Vzz lies along 2 different directions.", "By Löwdin's projections, Br's p orbital along the axis of Vzz holds 1.19 electrons, and the two across it 1.94 each on average. These counts move charge from anions to cations, so they compare only between sites with like neighbours, and to about 0.03 electron. In our tests such counts followed large changes of a gradient, but not always those of about 10%.", "Where the asymmetry is near 1, Vzz's sign and axis say little.", "The remaining notes are on the crystal's structure and ground state.", "Its volume ends 7% smaller than in the measured structure from which it began. The calculation leaves out thermal and zero-point expansion."]}, "run_times": {"this_property": ["r²SCAN+rVV10 single point with electric field gradients (76 atoms, 60 k-points): 36 s on 16 vCPUs (Intel Xeon).", "r²SCAN+rVV10 single point (76 atoms, 60 k-points): 67 s on 16 vCPUs (Intel Xeon).", "Together these used 27 vCPU-minutes."]}}